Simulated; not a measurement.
{"formula": "MgS", "space_group": "R3m", "property": "point defect", "of": {"defect": "Zn on Mg's site", "site": ["Mg", "3a", 0, 0, 0]}, "method": {"name": "r²SCAN supercell at one k-point, searched from several starting structures in PBEsol, corrected for its size, and set against HSE06's band edges", "program": "VASP 6.6.1, with our DFT code for the band edges and the permittivity, and pydefect 0.10.1 for the correction"}, "notes": ["An electron that might trap itself beside it wasn't sought. Only the nearest neighbours are listed, so longer bonds may be left out.", "The remaining notes are on the crystal's structure and ground state.", "The gap in r²SCAN is typically 20 to 30% too narrow, by our tests."], "caution": "Some of these results are doubtful; see the notes after them.", "values": {"stable_charges": null, "transition_levels": null, "formation_energy_with_fermi_level_at_valence_band_top_eV": null, "formation_energy_with_fermi_level_in_mid_gap_eV": null}, "structure": {"cell": {"a": 4.019, "c": 29.198}, "sites": [["Mg", "3a", 0, 0, 0], ["Mg", "3a", 0, 0, 0.2217], ["Mg", "3a", 0, 0, 0.4442], ["S", "3a", 0, 0, 0.084], ["S", "3a", 0, 0, 0.306], ["S", "3a", 0, 0, 0.5282]], "relaxed_in": "r²SCAN", "starting_structure": "a calculated one from the Alexandria database"}, "ground_state": {"method": "r²SCAN", "program": "our DFT code", "energy_above_hull_meV_per_atom": 26, "magnetic_order": "none"}, "notes_on_the_results": {"notes": ["Charges from +2 to −2 were calculated, in a supercell of 48 atoms whose images lie 10.6 Å apart. There, at one mean-value k-point, away from Γ, VASP relaxed 18 defect structures with PBEsol, and then, with r²SCAN, the best at each charge that the defect held. A relaxation stops, often at its first step in the second functional, once it is predicted to gain under 4 meV more in the first or 8 meV in the second, and that gain is counted. One that runs out of steps may have up to 50 meV left. The size correction (after Kumagai and Oba) uses a static permittivity of 6.2 to 6.5 by axis. Of three sites it is on the one that is lowest at a charge of 0, by 0.01 and 0.01 eV in PBEsol. Its other charges were started only there, and on another site its levels may differ.", "The band edges are HSE06's, by our DFT code, 4.5 eV apart. Aligned by the mean electrostatic potential, HSE06's valence-band top lies 0.44 eV below r²SCAN's, and its conduction-band bottom 0.04 eV below r²SCAN's, whose gap is 4.13 eV with the supercell's settings. Unless it is said below, a deep level stays put while those edges move, so its depth changes by that edge's shift.", "The defect's levels aren't settled, since at a charge of +2 the whole cell rearranged. Started from the same rearrangement, the perfect supercell gains nothing that matters in PBEsol, so the rearrangement is the defect's own, and reaches too far for this cell.", "The study goes on without counting those runs of the defect, so none of the numbers below is settled. That leaves no calculated state at a charge of +2, though one there may be stable. It may lie far lower, so any formation energy below may be far too high, and any charge beyond those that were calculated is a guess. As the Fermi level rises through the gap, the defect's charge goes from +1 to 0. (+1/0) lies 0.38 eV above the valence-band top and 4.15 eV below the conduction-band bottom: its hole traps itself on a single S (one with 3 Mg and 1 Zn neighbours). That comes from the closed shell's own orbital, counted from the band edge, which avoids the self-interaction that spreads such a carrier. This level moves with that edge, so HSE06's shift is no part of its depth. This study doesn't try the perfect crystal, which may trap a hole as deeply by itself.", "At a charge of 0, it has 4 S at 2.36 Å, where Mg had 4 S at 2.45 Å. At a charge of +1 the defect has the trapped hole. 78% of its orbital is on one S, with 6% on another S nearby. The first S's bond to Zn, of 2.36 Å, lengthens by 0.03 Å, and its 3 bonds to Mg, of 2.47 Å, lengthen by between 0.05 and 1.38 Å. The S moves 0.55 Å relative to those neighbours.", "Formation energy, not settled: 0.13 eV with the Fermi level in mid-gap (−0.25 eV at the valence-band top and 0.13 eV at the conduction-band bottom), under the conditions of growth that favour the defect most, with chemical potentials, counted from the elements at 0 K, of 0.00 eV for Zn and −1.34 eV for Mg, in equilibrium with solid ZnS from the Materials Project. Where the energy is below zero, the defect would form until it had moved the Fermi level.", "At a charge of +1 the defect can capture an electron from the conduction-band bottom, which frees 4.15 eV. Its luminescence isn't settled, since its levels aren't, so these numbers are only for information. The atoms then move, by 6.2 amu^½ Å in mass-weighted distance, and give 1.45 eV to phonons, so the emission peaks at 2.70 eV. Of that relaxation, 0.20 eV is the correction for the cell's size, mostly for the ions' polarisation beyond it. The motion and its forces are only those within the cell. By the forces that set off that motion, the phonons' mean energy is 20 meV, and so the Huang–Rhys factor is 72. That makes the band 0.40 eV wide at half its height in the cold, and 0.66 eV at 300 K. The two states' parabolas cross 1.3 eV up, which is the classical barrier to capture without light. Any error in HSE06's gap passes into these energies.", "At a charge of +2 at least one starting structure didn't settle, or rearranged the whole cell, and is left out.", "These further numbers aren't settled. A state at a charge of +2 isn't counted, since the whole cell rearranged. If it is counted, then by r²SCAN's own states, at +2, 0, −1 and −2, without the trapped one, the uncounted state at a charge of +2 misses being stable by 0.04 eV.", "The remaining notes are on the crystal's structure and ground state.", "The crystal lies 26 meV per atom above another structure of this formula, a measured one (COD 9008672) in space group Fm-3m."], "on_the_method": {"known_error": "This sort of defect wasn't checked systematically, but donors' levels deeper than 0.1 eV were 0.4 eV from measured ones on average, and anion vacancies' 0.6 eV; formation energies were 0.5 eV off for Schottky and Frenkel pairs, nearly all in halides, and a like calculation of neutral oxygen vacancies was 0.8 eV off."}}, "run_times": {"this_property": ["Our DFT code, r²SCAN single point (6 atoms, 100 k-points): 4 s on 4 vCPUs (AMD EPYC).", "Our DFT code, HSE06 single point with band energies (6 atoms, 49 k-points, bands at 1 k-point): 17 s on 16 vCPUs (AMD EPYC).", "Our DFT code, r²SCAN single point with band energies (6 atoms, 147 k-points, bands at 4 k-points): 5 s on 4 vCPUs (AMD EPYC).", "Our DFT code, r²SCAN DFPT Γ-point phonons, permittivity and Born charges with their ground state (6 atoms, 100 k-points, further k-points of its own for the field's response): 11 s on 16 vCPUs (AMD EPYC).", "pydefect, finite-size charge corrections, 20 runs: 2 to 4 s each on 4 vCPUs, summing to 50 s.", "Its runs, timed or not, include those on the perfect crystal, and any on an element, but not those behind its hull of competing phases."]}}